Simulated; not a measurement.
{"formula": "Sc3VO7", "space_group": "C222_1", "property": "dielectric response", "method": {"name": "r²SCAN perturbation theory, at 0 K", "program": "dft", "known_error": "In our tests against measurements, in r²SCAN, electronic permittivities over 5, in transition metals' compounds, were typically 16% too high (12 crystals)."}, "notes": ["The indices and the reflectance, at normal incidence, hold well below the gap and above the vibrations, and the polarisability is by Clausius and Mossotti's relation. A single permittivity is a mean over directions, and the single index and the reflectance follow from the mean electronic permittivity. The principal indices are listed lowest first, and the birefringence is their spread.", "Tensors have x along a and y in the plane of a and b, and a Born tensor is that of the atom at its site's listed position, with a row for each direction of the field. An element's sites are numbered in the structure's order.", "The listed frequencies are harmonic, at Γ and transverse, with each degenerate set given once, and a negative one is imaginary. Stability away from Γ wasn't calculated.", "The remaining notes are on the crystal's structure and ground state.", "The gap in r²SCAN is typically 20 to 30% too narrow, by our tests."], "structure": {"cell": {"a": 7.125, "b": 9.779, "c": 6.895}, "sites": [["Sc", "4a", 0.0582, 0, 0], ["Sc", "8c", 0.2294, 0.2712, 0.7621], ["V", "4a", 0.5133, 0, 0], ["O", "4b", 0, 0.1265, 0.25], ["O", "4b", 0, 0.5685, 0.25], ["O", "4b", 0, 0.8539, 0.25], ["O", "8c", 0.1711, 0.3713, 0.0558], ["O", "8c", 0.2049, 0.3735, 0.4761]], "relaxed_in": "r²SCAN", "starting_structure": "a guess, made by putting other elements into a known structure and scaling its cell"}, "values": {"static_permittivity": null, "electronic_permittivity": 5.8, "ionic_permittivity": null, "refractive_index": 2.41, "principal_refractive_indices": [2.371, 2.42, 2.436], "birefringence": 0.065, "reflectance_below_the_gap": 0.171, "electronic_polarisability_Å3_per_formula_unit": 17.6, "static_permittivity_tensor": null, "electronic_permittivity_tensor": [[5.62, 0, 0], [0, 5.94, 0], [0, 0, 5.86]], "born_charges_e": [{"site": "Sc1", "mean": 3.63, "tensor": [[3.64, 0, 0], [0, 3.48, 0.11], [0, 0.18, 3.77]]}, {"site": "Sc2", "mean": 4.22, "tensor": [[4.15, -0.33, -0.35], [-0.1, 4.78, 0.05], [-0.07, -0.23, 3.73]]}, {"site": "V", "mean": 7.08, "tensor": [[6.23, 0, 0], [0, 6.77, 0.2], [0, 1.7, 8.23]]}, {"site": "O1", "mean": -2.66, "tensor": [[-2.96, 0, 0.31], [0, -2.54, 0], [0.38, 0, -2.47]]}, {"site": "O2", "mean": -3.04, "tensor": [[-1.55, 0, 0.07], [0, -1.98, 0], [0.31, 0, -5.6]]}, {"site": "O3", "mean": -2.75, "tensor": [[-3.25, 0, 0.34], [0, -2.86, 0], [0.26, 0, -2.15]]}, {"site": "O4", "mean": -2.56, "tensor": [[-2.32, 1.75, -0.41], [1.67, -3.22, 0.31], [-0.56, 0.56, -2.15]]}, {"site": "O5", "mean": -2.79, "tensor": [[-2.89, 0.9, 0.12], [0.77, -3.0, -0.06], [0.43, -0.42, -2.47]]}], "infrared_active_frequencies_cm-1": [-145, 108, 127, 136, 162, 167, 181, 211, 221, 227, 232, 242, 247, 250, 259, 260, 278, 289, 291, 294, 312, 321, 330, 331, 334, 343, 362, 384, 386, 396, 414, 415, 419, 461, 462, 485, 493, 499, 516, 522, 549, 572, 619, 634, 686, 722, 748, 775, 899], "permittivity_that_each_adds": null, "other_optical_frequencies_cm-1": [164, 193, 232, 259, 281, 315, 338, 366, 407, 469, 488, 546, 589, 824], "highest_polar_longitudinal_frequency_cm-1": 906}, "ground_state": {"method": "r²SCAN", "program": "dft", "energy_above_hull_meV_per_atom": 70, "magnetic_order": "none"}, "notes_on_the_results": {"notes": ["The static permittivity is too unsure to count as a result. A vibration at Γ is imaginary, at 145i cm⁻¹, so in r²SCAN the crystal would distort, unless zero-point motion or heat holds it. The ions' response holds only at a minimum. Moving the atoms along the vibration at 145i cm⁻¹ would lower the space group to P2_1. From the electrons and the real vibrations alone, the static permittivity would be 26.4 along a, 39.7 along b and 28.1 along c, with a mean of 31.4. That leaves out a polar vibration that came out imaginary or at zero, so a real crystal's value may be far higher for a field along that vibration's dipole.", "The lowest optical vibration's kinetic energy is 81% V and 13% O, and the highest one's 99% O."]}, "run_times": {"this_property": ["r²SCAN DFPT Γ-point phonons, permittivity and Born charges with their ground state (22 atoms, 60 k-points, further k-points of its own for the field's response): 76 s on 16 vCPUs (AMD EPYC)."]}}